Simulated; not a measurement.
{"formula": "Hg2ZnTe3", "space_group": "Cc", "property": "point defect", "of": {"defect": "La on Hg's site", "site": ["Hg", "4a", 0, 0.0847, 0]}, "method": {"name": "r²SCAN+rVV10 supercell at one k-point, searched from several starting structures in PBEsol, corrected for its size, and set against HSE06's band edges", "program": "VASP 6.6.1, with our DFT code for the band edges and the permittivity, and pydefect 0.10.1 for the correction", "known_error": "Twenty donors' levels were 0.15 eV from measured ones on average, but the seven deeper than 0.1 eV were 0.4 off and the worst 1.4; formation energies were 0.5 eV off for Schottky and Frenkel pairs, nearly all in halides, and a like calculation of neutral oxygen vacancies was 0.8 eV off."}, "notes": ["Charges from +1 to −1 were calculated, in a supercell of 48 atoms whose images lie 11.9 Å apart. There, at one mean-value k-point, away from Γ, VASP relaxed 13 defect structures with PBEsol, and then, with r²SCAN+rVV10, the best at each charge that the defect held. A relaxation stops, often at its first step in the second functional, once it is predicted to gain under 4 meV more in the first or 8 meV in the second, and that gain is counted. One that runs out of steps may have up to 50 meV left. The size correction (after Kumagai and Oba) uses a static permittivity of 16.3 to 16.6 by axis, from our DFT code's perturbation theory with r²SCAN. That functional gives this crystal a direct gap of only 0.23 eV, so the permittivity is a rough one, from a coarse k-mesh that avoids the points of high symmetry. Of two sites it is on the one that is lowest at a charge of +1, by 0.03 eV in PBEsol. Its other charges were started only there, and on another site its levels may differ.", "Where La has a partly filled d or f shell, its levels are less sure, since r²SCAN misplaces such a shell.", "The remaining notes are on the crystal's structure and ground state.", "With spin–orbit coupling a gap in r²SCAN+rVV10 is usually too narrow, so it needn't be nearer the real one than the gap without."], "caution": "Some of these results are doubtful; see the notes after them.", "structure": {"cell": {"a": 7.79, "b": 13.539, "c": 7.785, "beta": 109.25}, "sites": [["Hg", "4a", 0, 0.0847, 0], ["Hg", "4a", 0.0037, 0.2551, 0.4996], ["Zn", "4a", 0.0009, 0.42, 0.9984], ["Te", "4a", 0.1163, 0.4261, 0.3588], ["Te", "4a", 0.1212, 0.2603, 0.8824], ["Te", "4a", 0.1428, 0.0846, 0.3833]], "relaxed_in": "r²SCAN+rVV10", "starting_structure": "a calculated one from the Alexandria database"}, "values": {"host_band_gap_eV": 0.66, "stable_charges": [1, 0], "transition_levels": [{"charges": "+1/0", "above_valence_band_eV": 0.66, "below_conduction_band_eV": 0.0, "kind": "shallow donor"}], "formation_energy_with_fermi_level_at_valence_band_top_eV": {"+1": 1.04, "0": 1.69, "-1": 3.12}, "formation_energy_with_fermi_level_in_mid_gap_eV": 1.37, "growth_for_these_energies": {"favours_the_defect": "most", "chemical_potentials_from_elements_at_0_K_eV": {"La": -4.28, "Hg": 0.0}, "in_equilibrium_with": ["elemental Hg", "solid HgTe from the Materials Project", "solid LaTe₂ from the Materials Project"]}}, "ground_state": {"method": "r²SCAN+rVV10", "program": "our DFT code", "energy_above_hull_meV_per_atom": 5, "magnetic_order": "none"}, "notes_on_the_results": {"notes": ["Aligned by the mean electrostatic potential, HSE06's valence-band top lies 0.21 eV below r²SCAN+rVV10's, and its conduction-band bottom 0.24 eV above r²SCAN+rVV10's, whose gap is 0.20 eV with the supercell's settings. Spin–orbit coupling is left out, and may narrow that gap by up to a few tenths of an eV. Unless it is said below, a deep level stays put while those edges move, so its depth changes by that edge's shift.", "The level (+1/0) is shallow: no deeper state of its electron was found by a search that began in PBEsol, and a hydrogen-like model with a calculated band mass of 0.057 free-electron masses binds it by under 0.01 eV. No negative state was found to be stable in the gap (though the crossing (+1/−1) lies only 0.38 eV inside the conduction band).", "At a charge of +1, it has 6 Te at 3.10 to 3.52 Å, 1 Zn at 3.32 Å and 2 Hg at 3.35 Å, where Hg had 4 Te at 2.82 Å (of which 1 Te is now 4.42 Å away), and lies 2.2 Å off the site.", "At a charge of −1 it or the atoms near it can rearrange, but the best such structure that was found misses being stable by 0.77 eV where it comes nearest: it has 2 Hg at 2.97 to 3.46 Å, 6 Te at 3.14 to 3.47 Å and 1 Zn at 3.43 Å, where Hg had 4 Te at 2.82 Å (of which 1 Te is now 5.06 Å away), and lies 2.5 Å off the site, and one Hg atom has moved 0.9 Å off its site.", "These energies put the crystal 5 meV per atom above its competing phases of other formulas, which is within the functional's error, so it is taken as level with them, which narrows the chemical potentials' range or fixes them.", "At a charge of +1 it has moved so far that it is really an interstitial beside a vacancy. With so narrow a gap in r²SCAN the bands are far from parabolic, so the band mass is rough, and so is a shallow level's depth. Only the nearest neighbours are listed, so longer bonds may be left out.", "The remaining notes are on the crystal's structure and ground state.", "In r²SCAN+rVV10, a gap as narrow as this crystal's is often half the real one, or less."]}, "run_times": {"this_property": ["Our DFT code, r²SCAN single point, 2 runs (12 atoms): 32 s (3×3×3 k-mesh) and 72 s (108 k-points) on 4 vCPUs (Intel Xeon).", "Our DFT code, r²SCAN single point with band energies, 4 runs (12 atoms): from 21 s (60 k-points, bands at 4 k-points) to 75 s (4×4×4 k-mesh, bands at 94 k-points) on 4 vCPUs, summing to 2.6 min.", "Our DFT code, HSE06 single point (12 atoms, 36 k-points): 1.7 min on 16 vCPUs (AMD EPYC).", "Our DFT code, HSE06 single point with band energies (12 atoms, 36 k-points, bands at 5 k-points): 4.6 min on 16 vCPUs (Intel Xeon).", "Our DFT code, r²SCAN DFPT permittivity and Born charges with their ground state (12 atoms, 3×3×3 k-mesh): 14 min on 4 vCPUs (AMD EPYC 9R45).", "Our DFT code, r²SCAN DFPT Γ-point phonons with their ground state (12 atoms, 3×3×3 k-mesh): 3.7 min on one H100 GPU.", "pydefect, finite-size charge corrections, 15 runs: 2 to 4 s each on 4 vCPUs, summing to 47 s.", "Its runs, timed or not, include those on the perfect crystal, and any on an element, but not those behind its hull of competing phases."]}}